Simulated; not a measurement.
{"formula": "Sc6SbSe5", "space_group": "C2/m", "property": "optical response and colour of a metal", "method": {"name": "r²SCAN", "program": "dft", "known_error": "In our tests on 21 metals, its reflectance near 633 nm missed the measured one by 4 percentage points in the median, but by 19 to 28 in copper, TiN and AuAl₂, and in an earlier test by 38 in VN."}, "notes": ["The spectrum is that of independent particles, without local fields or spin–orbit coupling. The free electrons' damping isn't calculated, but taken as 0.1 eV. The transitions between bands are smeared by 0.1 eV, and their lifetimes, which would smooth peaks and dips, are left out.", "A reflectance is a flat surface's at normal incidence, and the colour is that of its mirror reflection in daylight. They and ε are means over polarisations. The film is free-standing and has that mean ε, and the sunlight is AM1.5G. The sphere is far smaller than the wavelength, and a value for a range is a mean over photon energy. The dip is the lowest clear local minimum from 390 to 750 nm, and its place is only rough.", "The lowest plasmon is taken as the first energy at which ε₁ rises through zero with an ε₂ under 2, or under 5 if that zero is sharp. The strongest peak of energy loss can lie far higher. Over 8 eV ε₁ often grazes zero, so the plasmon can be many eV wide, and another zero could have counted. Its energy hasn't been tested against measurement."], "structure": {"cell": {"a": 6.776, "b": 11.738, "c": 6.789, "beta": 109.53}, "sites": [["Sc", "4i", 0.2569, 0, 0.7422], ["Sc", "8j", 0.2417, 0.329, 0.7393], ["Sb", "2a", 0, 0, 0], ["Se", "2d", 0, 0.5, 0.5], ["Se", "4g", 0, 0.3326, 0], ["Se", "4h", 0, 0.1635, 0.5]], "relaxed_in": "r²SCAN", "starting_structure": "a calculated one from the Alexandria database"}, "values": {"unscreened_plasma_energy_of_free_electrons_eV": 4.04, "least_unscreened_plasma_energy_over_polarisations_eV": 3.61, "polarisation_of_plasmon_and_onset": "in the direction in which the crystal conducts best", "lowest_plasmon_eV": 18.38, "interband_onset_eV": null, "reflectance_percent": {"450 nm": 26, "550 nm": 18, "633 nm": 23, "650 nm": 29}, "permittivity_at_633_nm": {"ε1": 0.04, "ε2": 2.9}, "dip_in_reflectance": {"wavelength_nm": 580, "reflectance_percent": 15}, "interband_ε2": {"0.5 eV": 51, "0.75 eV": 13, "1 eV": 6.1, "1.25 eV": 4.2, "1.5 eV": 3.6, "2 eV": 2.6, "3 eV": 6.8, "5 eV": 7.4}, "colour_CIELAB": {"L*": 50, "a*": 7, "b*": -13, "C*": 15}, "sunlight_absorbed_by_an_opaque_piece_percent": 48, "daylight_through_a_10_nm_film_percent": 70, "width_of_hyperbolic_range_eV": 0.0, "absorption_of_a_small_sphere_in_water_um2_per_um3": {"400 to 700 nm": 19, "700 to 1350 nm": 20}, "mean_interband_ε2_from_800_to_2500_nm": 11}, "ground_state": {"method": "r²SCAN", "program": "dft", "energy_above_hull_meV_per_atom": 41, "magnetic_order": "none"}, "notes_on_the_results": {"notes": ["The free electrons' plasma energy is 4.04 eV (4.3 along b, 4.2 nearly perpendicular to the bc plane and 3.6 at 6° from c). The plasmon is given for light polarised in the direction in which the crystal conducts best. That polarisation's ε₁ first rises through zero at 1.96 eV, but with an ε₂ of 2.8 that is too damped to count as a plasmon. With such a loss a zero counts only if its width is under a fifth of its energy, and this one's width is 0.46 eV. The lowest zero that is sharp, or has little loss, is the plasmon at 18.38 eV.", "Up to 8 eV, the mean ε₂ of the transitions between bands has local peaks of 7.3 at 3.2 eV and 7.9 at 5.4 eV. For light polarised in the direction in which the crystal conducts best, the ε₂ of the transitions between bands is already over 1 at 0.3 eV, the lowest energy that is looked at, so no onset is given. A clear window, in which it stays under 1 just above the plasmon, is looked for only where the plasmon lies under 5 eV.", "Between 0.5 and 5 eV, a small sphere of it in water absorbs with its most prominent peak at 1.71 eV, where its cross-section for each volume is 47 μm² per μm³ and ε is −2.6 + 3.6i for the polarisation that absorbs most. The sphere's plasmon needs ε₁ near −3.5 and a small ε₂.", "From 7.55 eV to 7.65 eV, ε₁ is negative for one polarisation and positive for another. But to count as hyperbolic it has to be larger in size than ε₂ in both, and no such range is 0.05 eV wide. Within that stretch it comes nearest at 7.59 eV, where ε is −0.24 + 7.5i perpendicular to the ab plane and 0.21 + 7.1i along b."]}, "run_times": {"this_property": ["r²SCAN single point with independent-particle optics (12 atoms, 294 k-points, 103 empty bands): 84 min on 16 vCPUs (AMD EPYC)."]}}